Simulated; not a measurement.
{"fragment": "NO", "formula": "NO", "covered_by": "acac*, 3 in the cell, or 1.9 a nm²", "abbreviations": {"acac": "acetylacetonate, C5H7O2"}, "face": "Rh(111)", "about": "Part of a network of reactions for the thermal atomic layer deposition of Rh on itself. The slab was cut from the crystal at rev-vdW-DF2's lattice (a = 3.811 Å), and is 6.6 Å thick, with its lowest 50% of atoms held. In rev-vdW-DF2's tests of this slab with Cl, CO and an adatom, a finer k-mesh than the energies' moved an energy of adsorption by up to 0.01 eV (0.6%), a wider cell (where the site was the same) by 0.04 eV (2.1%), and more held layers by 0.06 eV (3.0%), where the percentages are of those energies' mean size. The clean slab has no moment in rev-vdW-DF2, but r²SCAN+rVV10 has a magnetic state that is 3 meV an atom lower, which isn't used.", "method": "Plane-wave PAW DFT in our DFT code. rev-vdW-DF2 made the structures and vibrations, from starts that learned potentials proposed, and r²SCAN+rVV10, optB88-vdW and RPBE are single points on those structures. optB88-vdW is close kin to rev-vdW-DF2, so their agreement shows little. RPBE has no dispersion, so it binds large fragments too weakly, to the slab and to each other. A star marks what is adsorbed. Energies are electronic, with no zero-point energy unless they say so. PET-MAD ran with D3 dispersion. The slab is Rh100, with its lowest 50 atoms held, in a cell of 1.57 nm² by 25 Å, with a dipole correction. Its k-mesh is 2×2 shifted for structures and 3×3 for energies, which are extrapolated from a Gaussian smearing of 0.2 eV. Each energy had a search for lower electronic states. rev-vdW-DF2's also tested for a magnet, and the other methods have spin only where it found one. In a bond or a structure the slab's atoms are marked (s) and the layer's (l), and z is from the slab's highest atom under the layer alone. Atoms count as bonded within 1.22 times the sum of their covalent radii plus 0.1 Å, and hollows of different stacking aren't told apart. Wavenumbers are with the slab held still, so by the reduced mass the stretch of a bond to one of its atoms is too low, by up to about half where that atom is much the lighter. The layer is held still too, so the stretch of a heavy atom's bond to one of its light atoms can be several times too low. The layer's copies are spectators, and whatever the equation names is added to them. Every structure has that same count, which stay whole on the slab but are arranged anew, and its energy is taken against the layer alone, as its own search arranged it, which needn't be the lowest way. What is added can squeeze the spectators into the rest of a small cell, which can cost more than on a wide face at this coverage. Only a metal atom that is added, bare or in a complex, may bond to spectators, and not if one of its ligands is their like. Any other bond to one counts as another species, and so as another step. Whether such a layer would form, or last at a process's temperature, isn't tested here.", "the_layer_alone_in_rev-vdW-DF2": {"copies_by_their_bonds": {"C to 1 Rh (×3); O to 1 Rh; O to 2 Rh": 3}}, "known_errors": ["Against 9 binding energies of H, O and small molecules on Ru, Rh and Ir, derived from measurements, the mean absolute error was 0.33 eV (29% of the mean size) in rev-vdW-DF2, 0.49 (43%) in r²SCAN+rVV10, 0.33 (29%) in optB88-vdW and 0.29 (25%) in RPBE. In rev-vdW-DF2, all of them were too strong. RPBE's error is mostly that of NH₃ and two alkanes, which it binds too weakly or not at all. In rev-vdW-DF2, 7 differences between them of over 0.2 eV (0.61 on average) were 25% off, and 100% had the right sign. So rev-vdW-DF2 missed our pass mark (0.2 eV and 25%, with differences under 50% off and 85% right in sign). Trends between faces are barely tested. No measured case had a halogen, a precursor or a large ligand, or was on Mo or a compound.", "That check is of clean faces. Among spectators only two values were checked, water's binding among O on Ru and CO's barrier to burning among O on Rh (with 0.44 of a layer, against the measured 0.5), and the mean absolute error was 0.18 eV (20% of the mean size) in rev-vdW-DF2, 0.33 (37%) in r²SCAN+rVV10, 0.18 (21%) in optB88-vdW and 0.27 (30%) in RPBE. These are too few for a pass.", "A lower arrangement may exist. A fragment that is no step's reactant has seldom had such a start.", "Of 161 random states and tops on covered faces, a search twice as long from another seed found one lower by over 0.1 eV for 29 (18%), by 1.12 eV at most, and only a higher one for 25. It found one for 1 of the 2 that had none.", "In 14 random cases with no spin in the narrower cells, VASP's r²SCAN+rVV10 gave the saddles' heights over their two ends within 0.008 eV of this program's on average (1.0% of their mean size), and 0.04 eV at worst."], "search": "The learned potential PET-MAD relaxed 73 starts, and then 32 changes to the lowest. Another learned potential relaxed the lowest again. DFT relaxed 4 of the proposed structures.", "reaction": "NO(g) → NO*", "its_energy_eV": {"covered": {"rev-vdW-DF2": -2.75, "r²SCAN+rVV10": -2.83, "optB88-vdW": -2.7, "RPBE": -1.94, "range": "0.89 eV, 35% of their mean size (0.13 eV without RPBE)", "signs": "agree"}, "clean": {"rev-vdW-DF2": -2.68, "r²SCAN+rVV10": -2.76, "optB88-vdW": -2.6, "RPBE": -2.01}}, "rise_from_the_clean_face_eV": {"rev-vdW-DF2": -0.07, "r²SCAN+rVV10": -0.07, "optB88-vdW": -0.1, "RPBE": 0.07, "range": "0.17 eV, of values near zero (0.03 eV without RPBE)", "signs": "differ, but only by RPBE's"}, "in_rev-vdW-DF2": {"bonded": "N to 3 Rh", "bonded_on_the_clean_face": "N to 3 Rh", "bonds_to_the_slab_Å": {"N1–Rh(s)": [2.01, 2.02, 2.04]}, "own_bonds_Å": {"N1–O2": 1.21}, "bader_charge_e": -0.51, "bader_charges_e": {"N1": -0.1, "O2": -0.41}, "work_function_eV": {"the_layer_alone": 4.37, "with_it": 4.47}, "wavenumbers_cm-1": "157 167 338 419 445 1464", "to_the_nearest_spectators_Å": ["O2–H(l) 2.90", "N1–O(l) 3.28", "O2–H(l) 3.90"], "structure_Å": "N1 0.00 0.00 1.19; O2 0.02 0.03 2.40; Rh(s) -1.43 -0.84 -0.01; Rh(s) 1.31 -0.83 -0.10; Rh(s) -0.08 1.55 -0.10; H(l) 0.72 2.81 2.84; O(l) -2.52 -2.04 1.61; H(l) 2.29 -3.13 2.49"}, "notes": ["Some of the clean face's values are from a cell of another width."], "run_times": ["a search for a fragment's layers with the learned potential PET-MAD (226 atoms): 5,466 s on 16 vCPUs (AMD EPYC).", "anneals by molecular dynamics, and relaxations with a learned potential, and not DFT (142 atoms): 129 s on one shared H100.", "relaxations with a learned potential, and not DFT, 2 runs (142 to 144 atoms): 2 s each on one shared H100.", "rev-vdW-DF2 relaxation of a slab in our DFT code, 9 runs (142 to 144 atoms): 173 to 524 s each on 16 vCPUs (AMD EPYC, Intel Xeon).", "a run of our DFT code that needed more memory (142 atoms): 953 s on 16 vCPUs (AMD EPYC).", "rev-vdW-DF2 single point on a slab in our DFT code, with a search for lower electronic states (142 atoms): 484 s on 32 vCPUs (AMD EPYC).", "a search for a fragment's poses with the learned potential PET-MAD (102 atoms): 219 s on 16 vCPUs (AMD EPYC).", "a search for a fragment's poses among spectators with the learned potential PET-MAD (144 atoms): 443 s on 16 vCPUs (Intel Xeon).", "rev-vdW-DF2 single point on a slab in our DFT code, with a search for lower electronic states, 3 runs (142 to 144 atoms): 87 to 3,330 s each on 16 vCPUs (AMD EPYC, Intel Xeon).", "r²SCAN+rVV10 single point on a slab in our DFT code, with a search for lower electronic states, 2 runs (142 to 144 atoms): 463 to 516 s each on 16 vCPUs (AMD EPYC).", "optB88-vdW single point on a slab in our DFT code, with a search for lower electronic states, 2 runs (142 to 144 atoms): 153 to 260 s each on 16 vCPUs (AMD EPYC, Intel Xeon).", "RPBE single point on a slab in our DFT code, with a search for lower electronic states, 2 runs (142 to 144 atoms): 143 to 149 s each on 16 vCPUs (AMD EPYC).", "rev-vdW-DF2 force constants of an adsorbate by finite differences in our DFT code (144 atoms): 399 s on 16 vCPUs (AMD EPYC)."]}